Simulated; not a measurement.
{"formula": "Cu2SiSeS2", "space_group": "Imm2", "property": "surface energy and band edges", "of": {"face": "(1 0 0)", "termination": "Cu2SiSeS2, with Cu2SiSeS2 at 1.87 Å beneath it as cut"}, "method": {"name": "r²SCAN on a slab, with HSE06 for the band edges that are marked so", "program": "dft", "known_error": "In our tests on ten faces, ionisation energies were on average 0.4 eV off in HSE06 and 0.8 in r²SCAN, and up to 1.1 and 1.7 too low (MgO), and seven faces' affinities 0.3 and 0.4 eV off on average, and up to 0.9 and 1.2; the surface energy is untested."}, "notes": ["The band edges are the crystal's own, and leave out the face's states in the gap.", "The cut breaks 6.7 Cu–S (2.27 Å) and 3.4 Si–Se (2.38 Å) bonds per nm², for the two new faces together.", "The slab is bare and stoichiometric. A learned potential (PET-OMat) chose its cut and starting positions, from which r²SCAN relaxed it, with its middle held. A reconstruction may have been missed.", "The remaining notes are on the crystal's structure and ground state.", "r²SCAN puts Cu's and Ag's filled d levels too high, so such a compound's gap is typically 0.6 to 1.1 eV too narrow, and can close."], "structure": {"cell": {"a": 3.745, "b": 11.056, "c": 5.371}, "sites": [["Cu", "4d", 0, 0.3252, 0], ["Si", "2a", 0, 0, 0.0602], ["Se", "2b", 0, 0.5, 0.2856], ["S", "4d", 0, 0.1631, 0.2632]], "relaxed_in": "r²SCAN", "starting_structure": "a calculated one, made by putting other elements into a structure from the Materials Project or the Crystallography Open Database and relaxing it with the learned potential PET-OMat", "slab": {"atoms": 54, "thickness_A": 16.9, "surface_cell": {"a": 5.37, "b": 11.06, "gamma": 90.0}}}, "values": {"surface_energy_J_per_m2": 0.36, "ionisation_energy_eV": 5.03, "electron_affinity_eV": 4.53, "ionisation_energy_hse06_eV": 5.62, "electron_affinity_hse06_eV": 4.35, "gap_at_face_eV": 0.32, "empty_surface_states_below_conduction_bottom_eV": 0.19, "tensile_surface_stress_averaged_over_directions_N_per_m": 0.7, "outer_atoms_move_out_from_slab_middle_A": {"Se": 0.01, "S": 0.31, "Si": -0.64, "Cu": -0.63}}, "ground_state": {"method": "r²SCAN", "program": "dft", "energy_above_hull_meV_per_atom": 5, "magnetic_order": "none"}, "run_times": {"this_property": ["The learned potential PET-OMat, first guess at the structure, which DFT may not use (6 atoms): 8 s on 4 vCPUs (AMD EPYC).", "The learned potential PET-OMat, screening and relaxations of candidate slabs, 4 runs (at most 128 atoms): from 26 s (1 face) to 2.8 min (14 faces) on 16 vCPUs, summing to 5.1 min.", "r²SCAN relaxation in a fixed cell, 4 runs (cell with vacuum): from 18 s (18 atoms, 30 k-points, 4 steps) to 71 s (54 atoms, 10 k-points, 6 steps) on 16 vCPUs (AMD EPYC), summing to 2.8 min.", "r²SCAN single point, 8 runs: from 26 s (36 atoms, 18 k-points, cell with vacuum) to 3.6 min (60 atoms, 72 k-points, cell with vacuum) on 16 vCPUs (AMD EPYC), summing to 12 min.", "r²SCAN single point, 8 runs: from 11 s (6 atoms, 324 k-points) to 73 s (24 atoms, 48 k-points, cell with vacuum) on 4 vCPUs (AMD EPYC), summing to 4.2 min.", "r²SCAN single point with band energies, 2 runs (cell with vacuum): 44 s (24 atoms, 48 k-points, bands at 33 k-points) and 94 s (54 atoms, 18 k-points, bands at 18 k-points) on 16 vCPUs (AMD EPYC).", "r²SCAN single point with band energies, 2 runs (6 atoms, bands at 1 k-point): 8 s (135 k-points) and 11 s (243 k-points) on 4 vCPUs (AMD EPYC).", "HSE06 single point with band energies (6 atoms, 135 k-points, bands at 1 k-point): 12 s on 16 vCPUs (AMD EPYC).", "HSE06 single point, 2 runs (cell with vacuum): 1.7 min (18 atoms, 15 k-points) and 8.3 min (36 atoms, 6 k-points) on 16 vCPUs (AMD EPYC).", "Together these used 8.9 vCPU-hours.", "These runs were for 4 cuts of its faces together."]}}